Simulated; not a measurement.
{"formula": "MgIrPtB", "space_group": "Amm2", "property": "relaxed structure and formation energy", "method": {"name": "r²SCAN", "program": "our DFT code", "known_error": "On alloys and other crystals with few anions or none in our tests, it missed measured formation enthalpies by 0.05 eV per atom and volumes by 1.5% on average. Its competing phases and elements may have used any of our builds. Put on one zero, their energies agreed within 0.13 meV per atom in nine of ten, but about one magnetic run in fifty ended in another state."}, "notes": ["A learned potential took the relaxation's first steps, and DFT finished it. No distortion of lower symmetry was looked for, except any that an order of spins or orbitals brings, so the crystal may be unstable against one.", "The values with spin–orbit coupling rest on a further run, with no atom moved. All the others leave it out. In our tests on six compounds, our DFT code and VASP differed by 0.01 eV per atom on average in the coupling's effect on the formation energy.", "The hull is built from a list of measured and predicted phases of these elements, in the same method. Most of those were relaxed by a learned potential and then loosely by DFT, which in a few left the potential's cell as it was.", "In our tests the cohesive energies of 22 transition metals missed by 0.4 eV per atom on average, and a compound carries its elements' errors in proportion.", "The states at the Fermi level are averaged over about 0.1 eV.", "The formation energy is relative to hcp Mg, fcc Ir, fcc Pt and α-rhombohedral B.", "Our list of phases has no other structure of this formula, so none was compared."], "structure": {"cell": {"a": 2.831, "b": 2.843, "c": 13.071}, "sites": [["Mg", "2a", 0, 0, 0], ["Ir", "2b", 0.5, 0, 0.3438], ["Pt", "2b", 0.5, 0, 0.6477], ["B", "2a", 0, 0, 0.7783]], "relaxed_in": "r²SCAN", "before_relaxation": {"source": "a calculated one from the Alexandria database", "space_group": "Amm2", "cell": {"a": 2.845, "b": 2.865, "c": 13.188}, "sites": [["Mg", "2a", 0, 0, 0], ["Ir", "2b", 0.5, 0, 0.3438], ["Pt", "2b", 0.5, 0, 0.6477], ["B", "2a", 0, 0, 0.7774]]}}, "values": {"formation_energy_eV_per_atom": -0.538, "energy_above_hull_meV_per_atom": 75, "cohesive_energy_eV_per_atom": 5.71, "band_gap_eV": 0.0, "states_at_fermi_level_per_eV_per_atom": 0.21, "unenhanced_sommerfeld_coefficient_mJ_per_K2_per_mol_of_atoms": 0.5, "density_g_per_cm3": 13.34, "volume_Å3_per_atom": 13.15, "magnetic_order": "none", "formation_energy_with_spin_orbit_eV_per_atom": -0.515, "band_gap_with_spin_orbit_eV": 0.0, "states_at_fermi_level_with_spin_orbit_per_eV_per_atom": 0.22, "dimensions_of_bonding": 3, "is_polar": true, "nearest_neighbours_Å": {"Ir–B": 2.18, "Pt–B": 2.22, "Mg–Pt": 2.78}, "neighbours": {"Mg": "4 Pt at 2.78 Å, 4 Mg (2 at 2.83 and 2 at 2.84 Å), 4 Ir at 2.86 Å and 1 B at 2.90 Å", "Ir": "4 B at 2.18 Å, 4 Ir (2 at 2.83 and 2 at 2.84 Å), 4 Mg at 2.86 Å and 2 Pt at 2.93 Å", "Pt": "2 B at 2.22 Å (79° apart), 4 Mg at 2.78 Å, 4 Pt (2 at 2.83 and 2 at 2.84 Å) and 2 Ir at 2.93 Å", "B": "4 Ir at 2.18 Å, 2 Pt at 2.22 Å and 1 Mg at 2.90 Å"}, "lowest_mixture_of_other_formulas": [{"formula": "Mg10Ir19B16", "space_group": "I-43m", "share_of_atoms": 0.489, "formation_energy_eV_per_atom": -0.521, "structure_is_from": "the Materials Project"}, {"formula": "Mg2Pt6B", "space_group": "Fm-3m", "share_of_atoms": 0.293, "formation_energy_eV_per_atom": -0.702, "structure_is_from": "Alexandria"}, {"formula": "MgPt", "space_group": "P4/mmm", "share_of_atoms": 0.109, "formation_energy_eV_per_atom": -0.912, "structure_is_by_analogy": true}, {"formula": "MgIr2B2", "space_group": "Fddd", "share_of_atoms": 0.109, "formation_energy_eV_per_atom": -0.491, "structure_is_by_analogy": true}], "energy_above_that_mixture_meV_per_atom": 75}, "notes_on_the_results": {"notes": ["No lower state came from starting with parallel spins."]}, "run_times": {"relaxation_and_ground_state": ["The learned potential PET-MAD, first guess at the structure, which DFT may not use (4 atoms): 11 s on 4 vCPUs (AMD EPYC).", "Our DFT code, r²SCAN single point, 4 runs (4 atoms): from 6 s (160 k-points, spin-polarised) to 20 s (576 k-points, spin-polarised, light settings) on 4 vCPUs, summing to 44 s.", "Our DFT code, r²SCAN relaxation (4 atoms, 720 k-points, 5 steps): 14 s on 4 vCPUs (AMD EPYC).", "Our DFT code, r²SCAN relaxation (4 atoms, 4,000 k-points, 5 steps): 21 s on 16 vCPUs (AMD EPYC).", "Our DFT code, r²SCAN single point with band energies (4 atoms, 800 k-points, bands at 646 k-points): 20 s on 4 vCPUs (AMD EPYC).", "Our DFT code, r²SCAN single point with density of states (4 atoms, 2,700 k-points): 33 s on 4 vCPUs (AMD EPYC).", "Our DFT code, r²SCAN+SOC single point with density of states (4 atoms, 2,700 k-points): 21 s on 16 vCPUs (AMD EPYC).", "Together these used 19 vCPU-minutes."]}}